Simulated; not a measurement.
{"formula": "LiTbO2", "space_group": "Pnma", "property": "lattice thermal conductivity", "of": {"temperature_K": 300}, "method": {"name": "the phonons' Boltzmann equation with three-phonon, four-phonon and isotope scattering, and wave-like tunnelling between branches, on forces from r²SCAN", "program": "Our DFT code, phono3py 4.13 and FourPhonon 1.3, with our own scripts for the force constants", "known_error": "In our test of r²SCAN near 300 K on 7 crystals with such strongly damped phonons, it was typically a factor of 1.4 from the measured value, and mostly too low."}, "notes": ["The crystal is taken as perfectly ordered, and any mixing of its elements on one kind of site, as in a solid solution, would usually lower the conductivity, and greatly if their masses differ widely.", "The conductivity is a mean over directions, for the perfect lattice as it is at 0 K, whether or not that survives to this temperature.", "The force constants were fitted to the forces in 86 randomly displaced supercells, with Born charges found by perturbation theory in our DFT code with r²SCAN.", "The strongest bonds set the cubic forces' share, which says little of a loosely held atom.", "The carriers' medians are weighted by the heat that each mode carries, and that of the free path needn't be the product of the other two. These medians follow whichever modes still carry the heat, so more scattering can raise them.", "Branches are counted from the lowest at each wavevector.", "The phonons' mesh has 585 wavevectors, and a listed mode's share of the heat is that of all its equivalent wavevectors together. The modes nearest Γ also stand for the longer waves that the mesh misses, so their shares, and those of the lowest frequencies, depend on the mesh.", "Tunnelling between branches is in the conductivity, and is left out of the shares of the heat and of the medians.", "The 4f levels of Tb, which scatter phonons and hold heat in a real crystal, are left out.", "Wavevectors q are in the reciprocal axes of the conventional cell.", "Our tests of these vibrations against measurement had no crystal with a partly filled 4f shell in the core.", "The remaining notes are on the crystal's structure and ground state.", "Tb is calculated as trivalent, with its 4f electrons held in the core, so their moment and levels are left out. Its PAW file is pslibrary's, regenerated with an added f projector that was set by agreement with VASP.", "Tb's filled 4f level can really lie above the anions' bands, and narrow the gap greatly.", "The gap in r²SCAN is usually too narrow, unless a real 4f level lies inside it."], "caution": "Some of these results are doubtful; see the notes after them.", "structure": {"cell": {"a": 11.23, "b": 3.39, "c": 5.283}, "sites": [["Li", "4c", 0.0657, 0.25, 0.0961], ["Tb", "4c", 0.3596, 0.25, 0.0453], ["O", "4c", 0.0268, 0.25, 0.743], ["O", "4c", 0.2036, 0.25, 0.3029]], "relaxed_in": "r²SCAN", "starting_structure": "a calculated one from the Materials Project"}, "values": {"conductivity_W_per_m_K": 5.7, "conductivity_by_axis_W_per_m_K": {"a": 6.0, "b": 6.5, "c": 4.5}, "isotopically_pure_conductivity_W_per_m_K": 5.7, "conductivity_in_100_nm_grains_W_per_m_K": 3.6, "conductivity_by_axis_within_one_100_nm_grain_W_per_m_K": {"a": 3.0, "b": 5.1, "c": 2.5}, "frequency_below_which_heat_is_carried_in_100_nm_grains_cm-1": {"50%": 80, "90%": 224}, "percent_of_heat_by_the_lowest_three_branches_in_100_nm_grains": 44, "lattice_thermal_diffusivity_mm2_per_s": 2.2, "isochoric_heat_capacity_MJ_per_m3_K": 2.61, "heat_carriers": {"median_free_path_nm": 44, "median_speed_km_per_s": 2.9, "median_lifetime_ps": 14, "percent_of_heat_capacity_that_carries_half_the_heat": 0.47}, "frequency_below_which_heat_is_carried_cm-1": {"50%": 53, "90%": 156}, "percent_of_heat_by_frequency_cm-1": {"0 to 50": 45, "50 to 100": 31, "100 to 150": 13, "150 to 200": 4, "200 to 250": 1, "250 to 300": 1, "over 300": 5}, "percent_of_heat_by_branch": {"1": 15, "2": 25, "3": 22, "4": 6, "5": 9, "6": 2, "7 to 48": 21}, "modes_that_carry_the_most_heat": [{"branch": 3, "at": "q = (1/5, 0, 0)", "equivalent_wavevectors": 2, "frequency_cm-1": 35, "speed_km_per_s": 5.8, "lifetime_ps": 99, "percent_of_heat": 6.7}, {"branch": 2, "at": "q = (1/5, 0, 1/9)", "equivalent_wavevectors": 4, "frequency_cm-1": 28, "speed_km_per_s": 2.9, "lifetime_ps": 140, "percent_of_heat": 4.9}, {"branch": 3, "at": "q = (0, 0, 1/9)", "equivalent_wavevectors": 2, "frequency_cm-1": 38, "speed_km_per_s": 5.3, "lifetime_ps": 54, "percent_of_heat": 3.9}, {"branch": 2, "at": "q = (1/5, 1/13, 0)", "equivalent_wavevectors": 4, "frequency_cm-1": 33, "speed_km_per_s": 3.4, "lifetime_ps": 53, "percent_of_heat": 2.7}, {"branch": 2, "at": "q = (1/5, 0, 0)", "equivalent_wavevectors": 2, "frequency_cm-1": 21, "speed_km_per_s": 3.5, "lifetime_ps": 95, "percent_of_heat": 2.3}, {"branch": 3, "at": "q = (1/5, 0, 1/9)", "equivalent_wavevectors": 4, "frequency_cm-1": 53, "speed_km_per_s": 5.4, "lifetime_ps": 19, "percent_of_heat": 2.3}, {"branch": 1, "at": "q = (1/5, 0, 0)", "equivalent_wavevectors": 2, "frequency_cm-1": 16, "speed_km_per_s": 2.6, "lifetime_ps": 160, "percent_of_heat": 2.2}, {"branch": 2, "at": "q = (0, 1/13, 1/9)", "equivalent_wavevectors": 4, "frequency_cm-1": 33, "speed_km_per_s": 3.1, "lifetime_ps": 51, "percent_of_heat": 2.1}], "heat_capacity_weighted_anharmonic_linewidth_percent_of_frequency": 4.2, "cubic_forces_at_classical_thermal_displacements_percent_of_harmonic": 18, "four_phonon_percent_of_heat_carrying_phonons_scattering": 9, "tunnelling_percent_of_conductivity": 7}, "ground_state": {"method": "r²SCAN", "program": "our DFT code", "energy_above_hull_meV_per_atom": 0, "magnetic_order_without_4f_moments": "none"}, "notes_on_the_results": {"notes": ["The conductivity would be 10% higher without four-phonon scattering, and unchanged in the relaxation-time approximation.", "Our own correction for the longest sound waves, which phono3py's mesh samples poorly, gives 14% of the conductivity.", "The grains' walls are taken to scatter every phonon. The conductivity in grains includes 0.42 W/(m K) of tunnelling, which was calculated again with the walls' scattering added to the modes' widths. The values by axis within one grain include tunnelling.", "Tunnelling isn't calculated again for the mean values without four-phonon scattering and with one isotope of each element, but is held at 0.42 W/(m K).", "By the fitted force constants, the lowest optical mode at Γ is 57 cm⁻¹, moving the atoms mostly along b, with 83% of its kinetic energy on Tb and 11% on O; and the lowest mode of the waves that double the cell, at q = (1/2, 0, 0), is 38 cm⁻¹, moving the atoms mostly along b, with 82% of its kinetic energy on Tb and 14% on O. Under 40 cm⁻¹ the fit can be off by tens of cm⁻¹, and can hide a weak instability. A mode can be low because its atoms are heavy, so these shares needn't show which atom is held most loosely.", "At 300 K its phonons are strongly damped. Heat then also shifts their frequencies, which is left out, and can change the value by a third or more.", "A separate calculation of its harmonic spectrum, by frozen waves, found no imaginary mode at its own wavevectors.", "The remaining notes are on the crystal's structure and ground state.", "Only estimates put some other structures of this formula higher, so one may still be lower. They rest on stored DFT results in VASP's r²SCAN, shifted by a fit to the scale of our DFT code's r²SCAN. Only the shift depends on structures that a learned potential relaxed."]}, "run_times": {"this_property": ["Drawing of randomly displaced supercells: 2 s on 4 vCPUs (AMD EPYC).", "Our DFT code, r²SCAN single point, 54 runs: from 8 s (80 atoms, 4 k-points) to 22 s (80 atoms, 8 k-points) on 16 vCPUs (AMD EPYC), summing to 11 min.", "Our DFT code, r²SCAN single point, 36 runs: from 8 s (48 atoms, 4 k-points) to 16 s (48 atoms, 2×2×2 k-mesh) on 4 vCPUs (AMD EPYC), summing to 7.3 min.", "Our DFT code, r²SCAN DFPT permittivity and Born charges with their ground state (16 atoms, 48 k-points, 192-point k-mesh for the field's response in a reduced basis, 448-point k-mesh for the sum of the electric susceptibility): 81 s on 16 vCPUs (AMD EPYC).", "phono3py and FourPhonon, phonon Boltzmann transport with three-phonon scattering and randomly sampled four-phonon processes, after a fit of force constants to given forces (16 atoms, 585 three-phonon q-points): 9.1 min on 16 vCPUs (AMD EPYC).", "Together these used 6.3 vCPU-hours."]}}